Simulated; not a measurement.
{"formula": "HfTaB2", "space_group": "Amm2", "property": "relaxed structure and formation energy", "method": {"name": "r²SCAN", "program": "dft", "known_error": "On alloys and other crystals with few anions or none in our tests, it missed measured formation enthalpies by 0.05 eV per atom and volumes by 1.5% on average. Its competing phases and elements may have used any of our builds. Put on one zero, their energies agreed within 0.13 meV per atom in nine of ten, but about one magnetic run in fifty ended in another state."}, "notes": ["A learned potential took the relaxation's first steps, and DFT finished it. No distortion of lower symmetry was looked for, except any that an order of spins or orbitals brings, so the crystal may be unstable against one.", "The values with spin–orbit coupling rest on a further run, with no atom moved. All the others leave it out.", "The hull is built from a list of measured and predicted phases of these elements, in the same method. Most of those were relaxed by a learned potential and then loosely by DFT, which in a few left the potential's cell as it was.", "In our tests the cohesive energies of 22 transition metals missed by 0.4 eV per atom on average, and a compound carries its elements' errors in proportion.", "The states at the Fermi level are averaged over about 0.1 eV.", "A label such as B1 counts that element's sites, in the structure's order.", "The formation energy is relative to hcp Hf, bcc Ta and α-rhombohedral B.", "Our list of phases has no other structure of this formula, so none was compared.", "The relaxed crystal is itself among the listed phases, one from the Materials Project."], "values": {"formation_energy_eV_per_atom": -0.834, "energy_above_hull_meV_per_atom": 10, "cohesive_energy_eV_per_atom": 7.51, "band_gap_eV": 0.0, "states_at_fermi_level_per_eV_per_atom": 0.3, "unenhanced_sommerfeld_coefficient_mJ_per_K2_per_mol_of_atoms": 0.7, "density_g_per_cm3": 13.18, "volume_Å3_per_atom": 12.0, "magnetic_order": "none", "formation_energy_with_spin_orbit_eV_per_atom": -0.837, "band_gap_with_spin_orbit_eV": 0.0, "states_at_fermi_level_with_spin_orbit_per_eV_per_atom": 0.3, "dimensions_of_bonding": 3, "is_polar": true, "nearest_neighbours_Å": {"B–B": 1.87, "Ta–B": 2.42, "Hf–B": 2.47}, "neighbours": {"Hf": "7 B (4 at 2.47, 2 at 2.51 and 1 at 2.64 Å), 6 Ta (4 at 3.00 and 2 at 3.04 Å) and 4 Hf (2 at 3.16 and 2 at 3.37 Å)", "Ta": "7 B (2 at 2.42, 4 at 2.43 and 1 at 2.77 Å), 6 Hf (4 at 3.00 and 2 at 3.04 Å) and 4 Ta (2 at 3.16 and 2 at 3.37 Å)", "B1": "2 B at 1.87 Å (115° apart), 4 Ta at 2.43 Å and 3 Hf (2 at 2.51 and 1 at 2.64 Å)", "B2": "2 B at 1.87 Å (115° apart), 3 Ta (2 at 2.42 and 1 at 2.77 Å) and 4 Hf at 2.47 Å"}, "lowest_mixture_of_other_formulas": [{"formula": "HfB2", "space_group": "P6/mmm", "share_of_atoms": 0.5, "formation_energy_eV_per_atom": -1.07, "structure_is_from": "the Materials Project"}, {"formula": "Ta3B2", "space_group": "P4/mbm", "share_of_atoms": 0.417, "formation_energy_eV_per_atom": -0.741, "structure_is_from": "the Materials Project"}, {"formula": "Hf", "share_of_atoms": 0.083}], "energy_above_that_mixture_meV_per_atom": 10}, "structure": {"cell": {"a": 3.159, "b": 3.374, "c": 9.007}, "sites": [["Hf", "2a", 0, 0, 0], ["Ta", "2b", 0.5, 0, 0.2884], ["B", "2a", 0, 0, 0.7068], ["B", "2b", 0.5, 0, 0.5961]], "relaxed_in": "r²SCAN", "before_relaxation": {"source": "a calculated one from the Materials Project", "space_group": "Amm2", "cell": {"a": 3.158, "b": 3.376, "c": 9.002}, "sites": [["Hf", "2a", 0, 0, 0], ["Ta", "2b", 0.5, 0, 0.2884], ["B", "2a", 0, 0, 0.7065], ["B", "2b", 0.5, 0, 0.5958]]}}, "notes_on_the_results": {"notes": ["No lower state came from starting with parallel spins."]}, "run_times": {"relaxation_and_ground_state": ["The learned potential PET-MAD, first guess at the structure, which DFT may not use (4 atoms): 11 s on 4 vCPUs (Intel Xeon).", "r²SCAN single point, 4 runs (4 atoms): from 5 s (200 k-points, spin-polarised) to 14 s (672 k-points, light settings) on 4 vCPUs, summing to 36 s.", "r²SCAN relaxation (4 atoms, 864 k-points, 6 steps): 4 s on one H100 GPU.", "r²SCAN relaxation (4 atoms, 4,500 k-points, 6 steps): 72 s on 4 vCPUs (Intel Xeon Platinum 8488C).", "r²SCAN single point with band energies (4 atoms, 972 k-points, bands at 681 k-points): 6 s on 16 vCPUs (AMD EPYC).", "r²SCAN single point with density of states (4 atoms, 3,600 k-points): 30 s on 4 vCPUs (Intel Xeon Platinum 8488C).", "r²SCAN+SOC single point with density of states (4 atoms, 3,600 k-points): 18 s on 16 vCPUs (AMD EPYC).", "Together these used 16 vCPU-minutes and 4 s of an H100."]}}